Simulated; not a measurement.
{"formula": "NaMoCl6", "space_group": "P4_2/m", "property": "effective masses", "method": {"name": "r²SCAN+U+rVV10 without spin–orbit coupling or phonons, as the bare bands' conductivity masses, averaged over each edge's carriers at 300 K", "program": "The DFT code and BoltzTraP2 26.3.1"}, "notes": ["A carrier's mass is the harmonic mean over directions.", "The distance to the next band is the least at one k-point, among the states within 0.1 eV of the edge.", "The masses are averaged over magnetic domains.", "The moments are held in their order, which a real crystal may have lost at 300 K. Another order, even of nearly the same energy, can halve or double a heavy mass.", "These masses can depend strongly on the U, and with the same U two codes differed by a quarter in one of our tests. Real carriers in such a crystal may hop as small polarons, which are left out.", "The remaining notes are on the crystal's structure and ground state.", "r²SCAN+U+rVV10 can choose the wrong magnetic order, or give one to a crystal that really has none."], "caution": "Some of these results are doubtful; see the notes after them.", "structure": {"cell": {"a": 6.185, "c": 10.525}, "sites": [["Na", "2e", 0, 0, 0.25], ["Mo", "2c", 0, 0.5, 0], ["Cl", "4j", 0.2146, 0.1845, 0], ["Cl", "8k", 0.2247, 0.6497, 0.1549]], "relaxed_in": "r²SCAN+U+rVV10 (U = 2.7 eV on Mo)", "starting_structure": "a calculated one from the Open Quantum Materials Database"}, "values": {"electron_mass_mₑ": 4.3, "electron_masses_by_direction_mₑ": {"in the ab plane": 4.5, "along c": 4.0}, "electron_density_of_states_mass_mₑ": 3.2, "effective_density_of_conduction_states_at_300_K_per_cm3": 1.4e+20, "distance_to_the_next_conduction_band_of_its_spin_eV": 0.0, "hole_mass_mₑ": 8.1, "hole_masses_by_direction_mₑ": {"in the ab plane": 15, "along c": 4.2}, "hole_density_of_states_mass_mₑ": 10, "effective_density_of_valence_states_at_300_K_per_cm3": 8.4e+20, "distance_to_the_next_valence_band_of_its_spin_eV": 0.0}, "ground_state": {"method": "r²SCAN+U+rVV10", "program": "dft", "energy_above_hull_meV_per_atom": 24, "magnetic_order": "antiferromagnetic"}, "notes_on_the_results": {"notes": ["The magnetic cell is twice as large as the crystal's primitive cell. That folds the bands, so the next band can be the same one, brought from another wavevector.", "The remaining notes are on the crystal's structure and ground state.", "Another structure of this formula, one built by analogy with a form of NaNbCl₆, in space group P2_1/c, lies 10 meV per atom below the crystal.", "The gap in r²SCAN+U+rVV10 may be too narrow, but a U on Mo or W can also open a gap in a crystal that is really a metal."], "on_the_method": {"known_error": "We have no test on magnets or on bands as narrow as its electrons' and holes', whose masses depend strongly on the functional and the U, and whose real carriers often hop as small polarons."}}, "run_times": {"this_property": ["r²SCAN+U+rVV10 single point with band energies, 8 runs (32 atoms, 54 k-points, spin-polarised): from 16 s (bands at 1 k-point) to 2.9 min (bands at 160 k-points) on 16 vCPUs, summing to 11 min.", "BoltzTraP2, band interpolation and Boltzmann transport (32 atoms, 18 bands, 169 irreducible k-points): 5 s on 4 vCPUs (AMD EPYC).", "Together these used 2.9 vCPU-hours."]}}